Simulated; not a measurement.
{"formula": "Y3Ru2Pt", "space_group": "P4/mmm", "property": "Bader charges", "method": {"name": "r²SCAN, with Bader's analysis of the density", "program": "our DFT code", "known_error": "In our tests on over 100 crystals, our DFT code's and VASP's mean charges of an element differed by 0.01 e in the median, and by about 0.3 e at most, in perchlorates, where our DFT code's match a calculation with all the electrons."}, "notes": ["Sites are numbered by element in the order of the structure's list, and are given only where an element's atoms differ by 0.05 e or more.", "A Bader charge is not an oxidation state: in a salt it's usually smaller, and in an alloy it also counts how the atoms share the space.", "Our own script averages the atoms' charges, and gives any maximum of the density on a bond between two like atoms of a non-metal or metalloid to those atoms.", "Electrons between the atoms, as in an electride, count as an atom's unless the density has a maximum there.", "The values leave out spin–orbit coupling."], "values": {"mean_charges_e": {"Y": 1.58, "Ru": -1.56, "Pt": -1.64}, "charges_of_unlike_sites_e": {"Y1": 1.54, "Y2": 1.61}, "mean_basin_volumes_Å3": {"Y": 14.3, "Ru": 25.2, "Pt": 26.6}}, "structure": {"cell": {"a": 3.444, "c": 10.115}, "sites": [["Y", "1a", 0, 0, 0], ["Y", "2g", 0, 0, 0.3284], ["Ru", "2h", 0.5, 0.5, 0.1693], ["Pt", "1d", 0.5, 0.5, 0.5]], "relaxed_in": "r²SCAN", "starting_structure": "a calculated one from the Alexandria database"}, "ground_state": {"method": "r²SCAN", "program": "our DFT code", "energy_above_hull_meV_per_atom": 4, "magnetic_order": "none"}, "run_times": {"this_property": ["Our DFT code, r²SCAN single point with Bader charges (6 atoms, 726 k-points): 11 s on 4 vCPUs (AMD EPYC)."]}}